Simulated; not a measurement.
{"formula": "LaAlV2O8", "space_group": "P-3m1", "property": "elastic stiffness", "method": {"name": "r²SCAN, from the stresses under strains of about 1% with the atoms relaxed, at 0 K", "program": "dft", "known_error": "In our tests of r²SCAN on semiconductors and insulators without moments, the bulk modulus was typically 6% from the measured one (167 crystals), and the shear modulus 4%, mostly too high (57)."}, "notes": ["The constants are the independent ones, in Voigt's notation, with x along a and y in the plane of a and b.", "The first three moduli are a polycrystal's, as Hill's means of Reuss's and Voigt's bounds, and they give the sound speeds and the Debye temperature. The hydrostatic bulk modulus is a single crystal's, in the limit of zero pressure. The minimum conductivity is Cahill's estimate of what vibrations alone would carry in the same solid fully disordered, at high temperature, and isn't the crystal's.", "An elastically stable crystal can still have unstable vibrations.", "The remaining notes are on the crystal's structure and ground state.", "In our tests on thirteen oxides of pentavalent V, the gap in r²SCAN was from 13% narrower than the measured one to 30% wider, and more often wider."], "values": {"bulk_modulus_GPa": 117, "shear_modulus_GPa": 42.6, "young_modulus_GPa": 114, "poisson_ratio": 0.34, "elastically_stable": true, "elastic_constants_GPa": {"C11": 190, "C12": 107, "C13": 70.5, "C33": 186, "C44": 40.1, "C14": 13.7}, "density_g_per_cm3": 4.03, "hydrostatic_bulk_modulus_GPa": 117, "bulk_modulus_bounds_GPa": [117, 118], "shear_modulus_bounds_GPa": [39.7, 45.5], "universal_anisotropy_index": 0.75, "bulk_over_shear_modulus": 2.76, "young_moduli_along_x_y_z_GPa": [113, 113, 153], "linear_compressibilities_along_x_y_z_per_TPa": [2.56, 2.56, 3.43], "longitudinal_sound_speed_km_per_s": 6.57, "transverse_sound_speed_km_per_s": 3.25, "mean_sound_speed_km_per_s": 3.65, "debye_temperature_K": 455, "minimum_lattice_thermal_conductivity_W_per_m_K": 1.3}, "structure": {"cell": {"a": 5.386, "c": 6.493}, "sites": [["La", "1a", 0, 0, 0], ["Al", "1b", 0, 0, 0.5], ["V", "2d", "1/3", "2/3", 0.2443], ["O", "2d", "1/3", "2/3", 0.9888], ["O", "6i", 0.1566, 0.8434, 0.3179]], "relaxed_in": "r²SCAN", "starting_structure": "a calculated one from the Alexandria database"}, "ground_state": {"method": "r²SCAN", "program": "dft", "energy_above_hull_meV_per_atom": 39, "magnetic_order": "none"}, "run_times": {"this_property": ["r²SCAN relaxation in a fixed cell for the elastic constants, 4 runs (12 atoms, 144 k-points): from 11 s (4 steps) to 15 s (5 steps) on 16 vCPUs (AMD EPYC), summing to 50 s.", "r²SCAN relaxation in a fixed cell for the elastic constants (12 atoms, 144 k-points, 4 steps): 16 s on 4 vCPUs (AMD EPYC).", "Together these used 14 vCPU-minutes."]}}